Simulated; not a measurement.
{"step": "SiI2CH3* → CH3* + SiI2*", "face": "HfSi(210)", "about": "Part of a network of reactions for the thermal atomic layer deposition of HfSi on itself. The slab was cut from the crystal at rev-vdW-DF2's lattice (a = 6.878, b = 3.778, c = 5.234 Å), and is 6.0 Å thick, with its lowest 42% of atoms held and Si outermost. In rev-vdW-DF2 it had the lowest surface energy of 39 endings of 9 low-index faces that aren't polar, each in its smallest cell, at chemical potentials midway between those of the film's equilibria with its two neighbouring solids. In rev-vdW-DF2's tests of this slab with Cl, CO and an adatom, a finer k-mesh than the energies' moved an energy of adsorption by up to 0.004 eV (0.2%), a wider cell (where the site was the same) by 0.009 eV (0.5%), and more held layers by 0.07 eV (4.1%), where the percentages are of those energies' mean size.", "method": "Plane-wave PAW DFT in our DFT code. rev-vdW-DF2 made the structures and vibrations, from starts that learned potentials proposed, and r²SCAN+rVV10, optB88-vdW and RPBE are single points on those structures. optB88-vdW is close kin to rev-vdW-DF2, so their agreement shows little, and RPBE has no dispersion, so it binds large fragments too weakly. A star marks what is adsorbed. Each fragment is alone in its cell on a clean face, where a film that grows is crowded and rough. Energies are electronic, with no zero-point energy unless they say so. The slab is Hf24Si24, with its lowest 20 atoms held, in a cell of 1.07 nm² by 22.5 Å, with a dipole correction. Its k-mesh is 2×2 shifted for structures and 3×3 for energies, which are extrapolated from a Gaussian smearing of 0.2 eV. Each energy had a search for lower electronic states. rev-vdW-DF2's also tested for a magnet, and the other methods have spin only where it found one. Wavenumbers are with the slab held still, so by the reduced mass the stretch of a bond to one of its atoms is too low, by up to about half where that atom is much the lighter. Reactants and products are each at their lowest found, and apart, from runs that aren't among those timed here. Atoms count as bonded within 1.22 times the sum of their covalent radii plus 0.1 Å, and hollows of different stacking aren't told apart.", "search": "The learned potential PET-MAD began 36 scans and 80 guesses with the bonds half made, and refined the lowest, which it also tried at 24 other places. Another learned potential climbed from 32 copies of the lowest tops. DFT tried 1 of the lowest paths, and a lower one may exist. Moves between sites and conformers are taken to be faster than the step. One calculator jumped between all these structures, which is the likely cause of any warning on its trajectory's energy.", "known_errors": ["Against 15 barriers of small molecules on Ru, Rh, Ir and NiAl, derived from measurements (three are those of functionals that match molecular beams, one of them RPBE), the mean absolute error was 0.41 eV (46% of the mean size) in rev-vdW-DF2, 0.50 (55%) in r²SCAN+rVV10, 0.35 (39%) in optB88-vdW and 0.16 (18%) in RPBE. On average rev-vdW-DF2 put the 7 from the gas 0.56 eV (77%) too low, the 5 splittings on the surface 0.29 eV (31%) too low and the 3 recombinations 0.28 eV (22%) too high. In rev-vdW-DF2, 29 differences between them of over 0.2 eV (0.87 on average) were 58% off, and 86% had the right sign. So rev-vdW-DF2 missed our pass mark (0.2 eV and 25%, with differences under 50% off and 85% right in sign). RPBE met it. Trends between faces are barely tested. No measured case had a halogen, a precursor or a large ligand, or was on Mo or a silicide.", "A random 162 steps were searched again on PET-MAD alone, about three times as hard and from another seed. In rev-vdW-DF2 its top was over 0.1 eV lower (about 14% of a typical barrier) in 24, and that much higher in 11. Only 10 of the lower ones were converged saddles that lead to the products, and those were at most 0.5 eV lower.", "As a test of the program alone, VASP made r²SCAN+rVV10 single points on the same structures for 1099 steps of smaller fragments without spin. Its barriers differed from our DFT code's by a mean 0.004 eV (0.6% of their mean size), and by at most 0.03."], "outcome": "On the lowest proposed path DFT couldn't converge this step's saddle, so the barrier is only an estimate, which may be too high or too low. The top is no stationary point: DFT relaxed it with its reacting coordinates held where PET-MAD's path was highest, and with springs on any other bond within the adsorbate that was about to part. ", "reaction_energy_eV": {"rev-vdW-DF2": 0.67, "r²SCAN+rVV10": 0.71, "optB88-vdW": 0.75, "RPBE": 0.86, "range": "0.19 eV, 25% of their mean size (0.08 eV without RPBE)", "signs": "agree"}, "in_rev-vdW-DF2": {"apart": {"SiI2CH3*": "Si to 1 Hf; I to 1 Hf (×2)", "CH3*": "C to 2 Hf and 1 Si; H to 1 Hf (×2)", "SiI2*": "I to 1 Hf (×2); Si to 2 Hf and 1 Si"}, "at_the_top": {"bonds_to_the_slab_Å": {"C1–Hf(s)": [2.3], "Si5–Si(s)": [2.34], "Si5–Hf(s)": [3.31], "I6–Hf(s)": [3.04, 3.23], "I7–Hf(s)": [3.07]}, "own_bonds_Å": {"C1–H2": 1.1, "C1–H3": 1.13, "C1–H4": 1.1, "Si5–I6": 3.0, "Si5–I7": 2.81}, "bader_charge_e": -1.01, "bader_charges_e": {"C1": -0.53, "H2": 0.02, "H3": -0.01, "H4": 0.03, "Si5": 0.44, "I6": -0.49, "I7": -0.47}, "work_function_eV": {"clean": 4.4, "with_it": 4.57}, "d_band_centre_of_the_bonded_atoms_when_clean_eV": 1.42, "largest_move_of_a_slab_atom_Å": 0.35, "wavenumbers_cm-1": "190i 24 34 46 74 78 86 108 128 156 213 281 319 450 498 1094 1304 1370 2700 2971 3029", "structure_Å": "C1 0.00 0.00 2.15; H2 0.67 -0.39 2.93; H3 -0.49 -0.92 1.72; H4 -0.78 0.63 2.61; Si5 2.23 1.64 2.13; I6 4.49 -0.33 2.06; I7 0.49 3.85 2.26; Hf(s) 0.06 0.50 -0.10; Si(s) 2.43 1.87 -0.18; Hf(s) 3.15 -0.82 -0.83; Hf(s) 6.33 -0.59 -0.34; Hf(s) 0.68 3.85 -0.81"}}, "run_times": ["a search for a fragment's poses with the learned potential PET-MAD (55 atoms): 212 s on 16 vCPUs (AMD EPYC).", "a search for a step's saddles with the learned potential PET-MAD (55 atoms): 1,529 s on 16 vCPUs (Intel Xeon).", "rev-vdW-DF2 search for a saddle and its ends in our DFT code, with the learned potential PET-MAD choosing the steps, 2 runs (55 atoms): 357 to 526 s each on 16 vCPUs (AMD EPYC, Intel Xeon).", "rev-vdW-DF2 relaxation of a slab in our DFT code (48 atoms): 69 s on 16 vCPUs (Intel Xeon).", "rev-vdW-DF2 single point on a slab in our DFT code, with a search for lower electronic states, 3 runs (48 to 55 atoms): 25 to 590 s each on 16 vCPUs (Intel Xeon).", "r²SCAN+rVV10 single point on a slab in our DFT code, with a search for lower electronic states, 2 runs (48 to 55 atoms): 90 to 228 s each on 16 vCPUs (AMD EPYC, Intel Xeon).", "optB88-vdW single point on a slab in our DFT code, with a search for lower electronic states, 2 runs (48 to 55 atoms): 50 to 98 s each on 16 vCPUs (AMD EPYC, Intel Xeon).", "RPBE single point on a slab in our DFT code, with a search for lower electronic states, 2 runs (48 to 55 atoms): 24 to 46 s each on 16 vCPUs (AMD EPYC).", "searches for saddles and their ends with a learned potential, and not DFT (55 atoms): 18 s on one shared H100.", "rev-vdW-DF2 force constants of an adsorbate by finite differences in our DFT code, 2 runs (55 atoms): 182 to 422 s each on 16 vCPUs (AMD EPYC)."]}